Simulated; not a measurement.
{"formula": "C10H16O3", "space_group": "P2_1", "property": "band gap", "method": {"name": "HSE06, without phonons or spin–orbit coupling, but for the values that name the coupling", "program": "dft", "known_error": "In our tests on crystals of molecules or rare-gas atoms, HSE06's gap was 2 to 4.6 eV narrower than our G₀W₀'s and 3.8 narrower than one measured band gap, though 0.3 above one edge of absorption."}, "notes": ["Coordinates of k are in the reciprocal axes of the conventional cell."], "structure": {"cell": {"a": 5.884, "b": 8.282, "c": 9.888, "beta": 90.63}, "sites": [["C", "2a", 0.0027, 0, 0.2384], ["C", "2a", 0.014, 0.951, 0.0917], ["C", "2a", 0.0654, 0.3078, 0.2503], ["C", "2a", 0.163, 0.1404, 0.2755], ["C", "2a", 0.2398, 0.5248, 0.7161], ["C", "2a", 0.236, 0.4425, 0.2771], ["C", "2a", 0.2277, 0.1014, 0.4216], ["C", "2a", 0.2266, 0.9198, 0.4219], ["C", "2a", 0.4316, 0.4529, 0.1802], ["C", "2a", 0.4181, 0.0987, 0.8037], ["H", "2a", 0.0443, 0.5516, 0.9714], ["H", "2a", 0.0986, 0.349, 0.9289], ["H", "2a", 0.0046, 0.3154, 0.1456], ["H", "2a", 0.082, 0.8261, 0.6853], ["H", "2a", 0.0979, 0.1435, 0.4926], ["H", "2a", 0.1538, 0.5615, 0.2774], ["H", "2a", 0.1875, 0.9204, 0.0631], ["H", "2a", 0.2475, 0.5614, 0.6103], ["H", "2a", 0.3191, 0.6195, 0.7772], ["H", "2a", 0.3366, 0.4138, 0.7303], ["H", "2a", 0.3135, 0.4322, 0.3784], ["H", "2a", 0.3141, 0.1259, 0.2134], ["H", "2a", 0.2439, 0.0696, 0.8307], ["H", "2a", 0.3913, 0.1486, 0.4556], ["H", "2a", 0.4793, 0.191, 0.8748], ["H", "2a", 0.4255, 0.1482, 0.7017], ["O", "2a", 0.0994, 0.8641, 0.3184], ["O", "2a", 0.3222, 0.8283, 0.4994], ["O", "2a", 0.4645, 0.3532, 0.0919]], "relaxed_in": "r²SCAN+rVV10", "starting_structure": "a measured one from the Crystallography Open Database"}, "values": {"band_gap_eV": 5.79, "gap_type": "indirect", "valence_top_at": "Γ", "conduction_bottom_at": "zone-boundary point k = (0.5, 0, 0)", "least_direct_gap_eV": 5.83, "least_direct_gap_at": "Γ", "band_gap_with_spin_orbit_eV": 5.79}, "ground_state": {"method": "r²SCAN+rVV10", "program": "dft", "energy_above_hull_meV_per_atom": 114, "band_gap_eV": 4.42, "magnetic_order": "none"}, "notes_on_the_results": {"notes": ["Spin–orbit coupling doesn't change the gap in r²SCAN on this structure, and so is taken not to change HSE06's.", "The remaining notes are on the crystal's structure and ground state.", "Its volume ends 9% smaller than in the measured structure from which it began. The calculation leaves out thermal and zero-point expansion."]}, "run_times": {"this_property": ["HSE06 single point with band energies (58 atoms, 18 k-points, bands at 8 k-points): 25 s on 16 vCPUs (AMD EPYC).", "r²SCAN single point, 2 runs (58 atoms): 11 s (90 k-points) and 12 s (24 k-points) on 16 vCPUs.", "r²SCAN single point with band energies, 2 runs (58 atoms, 24 k-points): 23 s (bands at 58 k-points) and 32 s (bands at 44 k-points) on 16 vCPUs (Intel Xeon).", "r²SCAN+SOC single point with band energies (58 atoms, 24 k-points, with a search for the band edges over many further k-points): 56 s on 16 vCPUs (AMD EPYC).", "Together these used 42 vCPU-minutes.", "Of these, the runs added for a study of the band edges with spin–orbit coupling (methods run: r²SCAN, r²SCAN+SOC) used 36 vCPU-minutes.", "A calculation may also rest on runs that weren't added for it."]}}